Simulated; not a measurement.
{"formula": "Ba3Cu2Ga4", "space_group": "P-6m2", "property": "plasma frequency and Fermi velocity", "method": {"name": "r²SCAN", "program": "The DFT code and BoltzTraP2 26.3.1", "known_error": "In our tests on 28 metals, its plasma frequencies missed the measured ones by 13% in the median and were mostly too high, most of all in the magnets Fe and FeSn, at 1.7 and 2.6 times the measured."}, "notes": ["BoltzTraP2 interpolated the bands from 273 irreducible k-points. The sums over the Fermi surface are at 300 K, without spin–orbit coupling. The plasma frequency is Drude's, unscreened. All electrons are taken to have one mean free path λ, which isn't calculated. Correlations that make electrons heavier are left out.", "These are the figures of the magnetic order that is given, and can change much with that order."], "caution": "The crystal's structure or ground state is in some doubt; see the notes after the results.", "structure": {"cell": {"a": 4.373, "c": 29.801}, "sites": [["Ba", "2g", 0, 0, 0.0757], ["Ba", "2g", 0, 0, 0.2476], ["Ba", "2g", 0, 0, 0.4129], ["Cu", "1c", "1/3", "2/3", 0], ["Cu", "1e", "2/3", "1/3", 0], ["Cu", "2h", "1/3", "2/3", 0.3302], ["Ga", "1d", "1/3", "2/3", 0.5], ["Ga", "1f", "2/3", "1/3", 0.5], ["Ga", "2h", "1/3", "2/3", 0.1599], ["Ga", "2i", "2/3", "1/3", 0.1601], ["Ga", "2i", "2/3", "1/3", 0.3299]], "relaxed_in": "r²SCAN", "starting_structure": "a calculated one from the Alexandria database"}, "values": {"plasma_frequency_eV": 3.18, "rms_fermi_velocity_1e5_m_per_s": 4.42, "resistivity_times_mean_free_path_1e-16_ohm_m2": 25.0, "lowest_plasma_frequency_eV": 1.53, "highest_plasma_frequency_eV": 3.74, "resistivity_times_mean_free_path_along_best_axis_1e-16_ohm_m2": 18.7, "resistivity_times_mean_free_path_along_worst_axis_1e-16_ohm_m2": 74.2, "spin_polarisation_of_current_percent": -6}, "ground_state": {"method": "r²SCAN", "program": "dft", "energy_above_hull_meV_per_atom": 63, "magnetic_order": "ferromagnetic", "kind_of_order_is_decided_in_this_method": false}, "notes_on_the_results": {"notes": ["The plasma frequency is 3.74 eV in the ab plane and 1.53 along c, with a root mean square of 3.18.", "The resistivity times λ is 18.7 × 10⁻¹⁶ Ω m² in the ab plane and 74.2 along c, with a harmonic mean of 25.0.", "The mean plasma frequency is 2.19 eV for the majority spin and 2.31 eV for the minority spin, which add in squares. In these sums the two spins have 0.24 and 0.31 states per eV and atom, with root-mean-square velocities of 4.61 and 4.27 × 10⁵ m/s. With one relaxation time, the current's spin polarisation is 6%, in favour of the minority spin.", "The remaining notes are on the crystal's structure and ground state.", "DFT often gives a metal weak moments that the real one lacks, so this one's may not be real."]}, "run_times": {"this_property": ["r²SCAN single point with band energies, 7 runs (18 atoms, 242 k-points, spin-polarised): from 80 s (bands at 32 k-points) to 7.4 min (bands at 320 k-points) on 16 vCPUs (Intel Xeon), summing to 27 min.", "BoltzTraP2, band interpolation and Boltzmann transport, 4 runs (18 atoms, 31 bands): from 9 s (32 irreducible k-points) to 15 s (273 irreducible k-points) on 4 vCPUs (Intel Xeon), summing to 52 s.", "Together these used 7.3 vCPU-hours."]}}